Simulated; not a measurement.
{"formula": "K2AgIrCl6", "space_group": "R-3", "property": "spin–orbit splittings at the band edges", "method": {"name": "r²SCAN with spin–orbit coupling", "program": "dft", "known_error": "In our tests on 11 semiconductors with no atom heavier than tellurium, r²SCAN's split-off energies were typically 5% under the measured ones (in Carrier and Wei, arXiv:cond-mat/0403409), while its gaps are usually too narrow, and its spin splittings have had only one test against measurement (Sakano et al., arXiv:1205.3005)."}, "notes": ["The bands, and so the gap, were made self-consistent with spin–orbit coupling, with no atom moved.", "The crystal has an inversion, which with time reversal keeps every level twofold, so no band's spins are split.", "Coordinates of k are in the reciprocal axes of the conventional cell.", "The remaining notes are on the crystal's structure and ground state.", "r²SCAN+rVV10 puts Cu's and Ag's filled d levels too high, so such a compound's gap is typically 1 to 2 eV too narrow, and can close.", "With spin–orbit coupling a gap in r²SCAN+rVV10 is usually too narrow, so it needn't be nearer the real one than the gap without."], "caution": "Some of these results are doubtful; see the notes after them.", "values": {"r²SCAN_gap_without_the_coupling_eV": 1.5, "r²SCAN_gap_with_the_coupling_eV": 1.38, "valence_top_at": "zone-boundary point k = (0, 0.5, 1)", "conduction_bottom_at": "zone-boundary point k = (0, 0.5, 1)", "valence_spin_splitting_meV": 0, "valence_spin_splitting_coefficient_α_eV_Å": 0, "conduction_spin_splitting_meV": 0, "conduction_spin_splitting_coefficient_α_eV_Å": 0}, "structure": {"cell": {"a": 7.136, "c": 16.347}, "sites": [["K", "6c", 0, 0, 0.2496], ["Ag", "3a", 0, 0, 0], ["Ir", "3b", 0, 0, 0.5], ["Cl", "18f", 0.0279, 0.4472, 0.2485]], "relaxed_in": "r²SCAN+rVV10", "starting_structure": "a calculated one from the Alexandria database"}, "ground_state": {"method": "r²SCAN+rVV10", "program": "dft", "energy_above_hull_meV_per_atom": 13, "magnetic_order": "none"}, "notes_on_the_results": {"notes": ["Without the coupling, the valence edge at the zone-boundary point k = (0, 0.5, 1) has three levels within 388 meV. With it, the second pair of levels there lies 545 meV lower than the first, and the third 751 meV lower. The closest fit to one threefold level has a split-off energy of 584 meV, with the reverse of the coupling's sign in p orbitals. That doesn't count as a value, since levels so far apart may be unrelated, and fit by chance.", "Without the coupling, the conduction edge isn't a threefold level that lies clear of the other bands, so it gets no split-off energy."]}, "run_times": {"this_property": ["r²SCAN single point, 2 runs (10 atoms): 6 s (162 k-points) and 7 s (50 k-points) on 4 vCPUs.", "r²SCAN single point with band energies, 2 runs (10 atoms, 50 k-points): 5 s (bands at 7 k-points) and 14 s (bands at 41 k-points) on 4 vCPUs.", "r²SCAN+SOC single point with band energies (10 atoms, 50 k-points, with a search for the band edges over many further k-points): 12 s on 16 vCPUs (AMD EPYC).", "Together these used 5.3 vCPU-minutes."]}}